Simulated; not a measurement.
{"formula": "VCoP2", "space_group": "Pmc2_1", "property": "relaxed structure and formation energy", "method": {"name": "r²SCAN", "program": "dft", "known_error": "On magnetic metals in our tests, it missed measured formation enthalpies by 0.08 eV per atom and volumes by 2% on average. Its competing phases and elements may have used any of our builds. Put on one zero, their energies agreed within 0.13 meV per atom in nine of ten, but about one magnetic run in fifty ended in another state."}, "notes": ["A learned potential took the relaxation's first steps, and DFT finished it. No distortion of lower symmetry was looked for, except any that an order of spins or orbitals brings, so the crystal may be unstable against one.", "The hull is built from a list of measured and predicted phases of these elements, in the same method. Most of those were relaxed by a learned potential and then loosely by DFT, which in a few left the potential's cell as it was.", "In our tests the cohesive energies of 22 transition metals missed by 0.4 eV per atom on average, and a compound carries its elements' errors in proportion.", "The states at the Fermi level are averaged over about 0.1 eV.", "A label such as P1 counts that element's sites, in the structure's order.", "The formation energy is relative to bcc V, ferromagnetic fcc Co (lower in r²SCAN than its usual form) and black P (measured enthalpies usually start from red P or else from white P, which lies higher).", "r²SCAN puts the magnetic metals Cr, Fe and Co too low in energy beside many of their compounds, so one that has been made can seem unstable, most of all where that element is among its competing phases. In our tests, the formation energies of CoSb, Co₂P, Zr₂Co, HfCo₂, FeGe, FeSi and Cr₃Si lay about 0.1 to 0.2 eV per atom above measured ones, but those of Pt's alloys with Cr or Fe (CrPt₃, FePt, FePt₃ and Fe₃Pt) lay about as far below."], "caution": "Some of these results are doubtful; see the notes after them.", "values": {"formation_energy_eV_per_atom": -0.66, "energy_above_hull_meV_per_atom": 82, "cohesive_energy_eV_per_atom": 4.7, "band_gap_eV": 0.0, "states_at_fermi_level_per_eV_per_atom": 0.3, "unenhanced_sommerfeld_coefficient_mJ_per_K2_per_mol_of_atoms": 0.72, "density_g_per_cm3": 5.78, "volume_Å3_per_atom": 12.34, "magnetic_order": "antiferromagnetic", "kind_of_order_is_decided_in_this_method": false, "net_moment_μB_per_formula_unit": 0.0, "dimensions_of_bonding": 3, "is_polar": true, "nearest_neighbours_Å": {"Co–P": 2.2, "V–P": 2.35}, "neighbours": {"V": "6 P (2 at 2.35, 1 at 2.38 and 3 at 2.45 Å), 4 V (2 at 2.64 and 2 at 3.23 Å) and 2 Co at 2.88 Å [VP₆ octahedron, angles 68 to 100°]", "Co": "6 P at 2.20 to 2.35 Å, 2 Co at 2.67 Å and 2 V at 2.88 Å [CoP₆ octahedron, angles 71 to 109°]", "P1": "4 Co (2 at 2.29 and 2 at 2.35 Å), 2 V at 2.38 and 2.45 Å and 2 P at 2.69 Å", "P2": "2 Co at 2.20 and 2.32 Å, 4 V (2 at 2.35 and 2 at 2.45 Å) and 2 P at 2.69 Å"}, "lowest_mixture_of_other_formulas": [{"formula": "VCoP", "space_group": "Pnma", "share_of_atoms": 0.5, "formation_energy_eV_per_atom": -0.838, "structure_is_from": "the Materials Project"}, {"formula": "CoP3", "space_group": "Im-3", "share_of_atoms": 0.333, "formation_energy_eV_per_atom": -0.511, "structure_is_from": "the Materials Project"}, {"formula": "VP", "space_group": "P6_3/mmc", "share_of_atoms": 0.167, "formation_energy_eV_per_atom": -0.918, "structure_is_from": "the Materials Project"}], "energy_above_that_mixture_meV_per_atom": 82}, "structure": {"cell": {"a": 3.231, "b": 5.889, "c": 5.191}, "sites": [["V", "2a", 0, 0.0413, 0], ["Co", "2b", 0.5, 0.4461, 0.0048], ["P", "2a", 0, 0.3394, 0.3096], ["P", "2b", 0.5, 0.1952, 0.6898]], "relaxed_in": "r²SCAN", "before_relaxation": {"source": "a guess, made by putting other elements into another crystal's structure, and relaxing or resizing it with learned potentials", "space_group": "Pmc2_1", "cell": {"a": 3.22, "b": 5.85, "c": 5.189}, "sites": [["V", "2a", 0, 0.0439, 0], ["Co", "2b", 0.5, 0.4454, 0.0077], ["P", "2a", 0, 0.3383, 0.3115], ["P", "2b", 0.5, 0.195, 0.69]]}}, "notes_on_the_results": {"notes": ["A like structure relaxes to a lower minimum, which may have another magnetic order, so the kind of order isn't decided.", "Through its 6 P, V shares faces with 2 V, edges with 2 V and 4 Co, and corners with 4 V (V–P–V 121°) and 8 Co. Through its 6 P, Co shares faces with 2 Co, edges with 4 V and 2 Co, and corners with 8 V and 4 Co (Co–P–Co 130°).", "Another structure of this formula, one built by analogy with a form of MnCoP₂, in space group Pmc2_1, which starts out like the crystal and relaxes to a lower minimum, lies 5 meV per atom below the crystal. That structure has a formation energy of −0.665 eV per atom and 12.4 Å³ per atom, and is listed with 8 atoms in its primitive cell. On its own mesh of k-points, that structure's gap is zero in r²SCAN (a full calculation may find another magnetic order, and a gap that differs by about 1 eV).", "The magnetic order is undecided, since the lowest states are too close to rank with confidence. DFT often gives a metal weak moments that the real one lacks, so this one's may not be real."]}, "run_times": {"relaxation_and_ground_state": ["The learned potential PET-OMat, first guess at the structure, which DFT may not use (8 atoms): 8 s on 4 vCPUs (AMD EPYC).", "r²SCAN single point, 8 runs (8 atoms): from 10 s (450 k-points, light settings) to 20 s (896 k-points) on 4 vCPUs (AMD EPYC), summing to 1.8 min.", "r²SCAN single point, 6 runs (spin-polarised): from 11 s (8 atoms, 450 k-points, light settings) to 23 s (16 atoms, 224 k-points, light settings) on 16 vCPUs (AMD EPYC), summing to 1.9 min.", "r²SCAN relaxation, 3 runs (8 atoms): from 10 s (400 k-points, 6 steps) to 50 s (896 k-points, spin-polarised, 7 steps) on 16 vCPUs (AMD EPYC), summing to 71 s.", "r²SCAN single point with band energies, 5 runs (8 atoms, 896 k-points, spin-polarised): from 23 s (bands at 60 k-points) to 41 s (bands at 980 k-points) on 16 vCPUs (AMD EPYC), summing to 2.8 min.", "Together these used 1.7 vCPU-hours."]}}